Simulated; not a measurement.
{"title": "A matched pair for the selective deposition of HfO₂: HfCl₄, with no inhibitor, on TiC(100) and on SiO₂", "precursor": "HfCl₄ [hafnium tetrachloride]", "series": ["Selective deposition: HfCl₄ [hafnium tetrachloride], with no inhibitor, on two surfaces. The first is each member in turn, and the second is amorphous SiO₂ with 4.1 OH per nm²", "Selective deposition: each precursor, with no inhibitor, on two surfaces. The first is bare TiC(100), and the second is amorphous SiO₂ with 4.1 OH per nm²"], "method": "Plane-wave PAW DFT, on periodic slabs. Learned potentials quenched any glass and proposed the poses and paths, and r²SCAN+rVV10 refined the lowest, so it gives the structures, bond lengths and charges. The other functionals' energies are single points on those structures, with hybrids only where the slab has a gap. A lower pose or path may exist, and only a few sorts of first reaction were searched.", "known_errors": "Such calculations failed our test of whether they predict a measured selectivity. A kinetic rule, which we fixed beforehand, turned their energies into a call of growth on one surface, on the other, or with no selectivity. It was right for 22 of 50 published cases (44%), where always saying “no selectivity” is right for 25. Of the 25 selective cases it got 6 and had 3 backwards, and it called 9 of the other 25 selective. Where all the functionals agreed it was right for 19 of 38. On 24 further cases it got 11, as does that same guess. This tests the slabs, the energies and that rule together, and says nothing of any one energy's accuracy. The simpler comparisons of rates that are given here weren't tested themselves, and neither they nor the methods' agreement should be read as a forecast of whether or where a film grows. Each surface is one small, ideal patch, which is taken to stay as it is. A rate is that of the most reactive site that was found, however scarce, so a face with few such sites can seem as reactive as one with many. Steps, grain boundaries, dirt, later reactions, the precursor's decomposition in the gas and the growth of nuclei are left out, so a ratio of first steps' rates isn't a film's selectivity. This method's transition states missed our check against measurements: r²SCAN+rVV10 put 18 of 19, mostly of small molecules on silicon and metals, lower against the gas than experiments do, and was off by 0.38 eV on average (76% of their mean size, or 3.7 decades in a rate at 250 °C), and rev-vdW-DF2 by 0.30 eV (59%). A second check judged r²SCAN+rVV10's mean errors by pass marks that we fixed beforehand. Its measurements are mostly of small molecules, and its desorptions mostly of weakly bound ones, near 200 K. The 55 free-energy barriers to desorption from metals were 22% off, mostly too high, which passes, but is no better than guessing one value for all (rev-vdW-DF2 was 30% off, mostly too low, and misses). Without Au and Ag r²SCAN+rVV10's error is 32%, which would miss. The 31 on bare oxides and graphite were 18% off, which passes (rev-vdW-DF2 was 29% off, and misses). The 20 prefactors of desorption were 1.5 decades off, mostly too high, which only just passes, but is no better than guessing one value for all. The 16 free-energy barriers to a first reaction on metals were 26% off, mostly too low, which misses (rev-vdW-DF2 was 26% off, mostly too low, and misses). The 14 free-energy barriers to a layer's decomposition on metals were 51% off, mostly too high, which misses, and is no better than guessing one value for all (rev-vdW-DF2 was 50% off, and misses). The worst was four times too high, in a perfect layer that left its fragments no free site, and 3 more layers gave no value. The 10 chances that a precursor reacts at a collision were 4.2 decades off, too high in 8, which misses, and is no better than guessing one value for all (rev-vdW-DF2 was 4.0 decades off, too high in 8, and misses). About half of those references are our estimates from the dose that saturates a face, whereas the calculation is for its best site. The 12 chances that H₂ or CH₄ reacts at a collision with a metal were 1.6 decades off, too high in 12, which passes (rev-vdW-DF2 was 1.0 decades off, too high in 10, and passes). The 43 full layers' densities were 27% off, which misses. On metals the outcome was right for 42 of 43 molecules that react on heating, and 18 of 27 that leave whole, which misses. Another 5 of its slowest cases hadn't ended. No rate was checked for a precursor of Mo, Ru or Hf, on a native oxide, or for any precursor on a layer. The SiO₂ slab isn't in its lowest form. The values here count from the slab as it was prepared, unless they say otherwise.", "definitions": "Energies are electronic ones, in eV, with no zero-point term. A binding energy, a top and a reaction energy count from the surface and the molecule apart, and are negative where they lie lower. A reaction's top is its highest saddle, or what stands in for one, and its products may lie higher still. Its barrier is that top above the whole molecule's bound state, as it's given. No barrier was searched between that state and the gas or a path's start, so the desorption barrier is taken as the binding's size. A reaction's values are those of the site where its path was followed, and its product may lie lower at another. A table of the fastest reaction's rates takes each method's own fastest at each temperature. A star marks what is bound to the surface, and ·H a molecule or ligand that has taken up a hydrogen.", "rates": {"about": "Rates are by transition-state theory, from each named method's energies on r²SCAN+rVV10's structures, with a value for each temperature. The spread is the range of the methods' logarithms. rev-vdW-DF2 and optB88-vdW are close kin, so their agreement shows little. Gases are ideal, with their translation, rigid rotation, symmetry number and spin. Calculated vibrations are r²SCAN+rVV10's harmonic ones, of the whole molecule and of the surface's light atoms that it engages. A small imaginary one counts as real, and any under 50 cm⁻¹ is raised to that. Every site is taken to cover 0.2 nm², to match the calculated one, to ignore its neighbours and to trap each molecule that strikes it while it's empty. Desorption follows from that by detailed balance. “At once” marks a constant over kT/h, about 10¹³ s⁻¹, where this theory fails and no spread is given. A reaction's rate is how fast an unreacted site is converted for good, if that were its only reaction. A product can fall back until its by-product leaves, or until a further step uses it up, which is assumed to take a second. Only the time that a site spends unreacted is counted, so a rate can exceed that step's. The rate includes the wait for a molecule, so it can't exceed the collisions, and methods that all reach that limit may still differ on the barrier. Tunnelling, other conformers and a weakly bound molecule's free gliding are left out, so the spread isn't the whole error. These are single steps on an ideal face, and not rates of growth.", "celsius": [150, 250, 350], "pressures_Pa": {"precursor": 10}}, "surfaces": {"TiC(100)": {"is": "bare TiC(100)", "work_function_eV": {"r²SCAN+rVV10": 4.5}}, "SiO₂": {"is": "amorphous SiO₂ with 4.1 OH per nm²", "note": "This is one patch of 1.5 nm² of one glass, whose sites differ from each other and from other patches'. It has strained small rings, and hollows about 5 Å deep.", "slab's_band_edges_from_the_vacuum_eV": {"r²SCAN+rVV10": {"highest_filled": -8.15, "lowest_empty": -1.93}, "HSE06-D3(BJ)": {"highest_filled": -9.09, "lowest_empty": -1.75}}}}, "precursor_on_the_clean_surfaces": {"TiC(100)": {"cell": "1.21 nm², 104 atoms before the gas, 3×3 k-points and 510 eV", "whole_molecule": {"held_by": "1 bond between its Hf and the face's C and 4 bonds between its Cl and the face's Ti", "shortest_distances_Å": {"its Hf to the face's C": 2.09, "its Cl to the face's Ti": 2.65}, "its_most_stretched_bond": "Hf–Cl, by 6%", "bader_charge_of_the_bound_molecule_e": -0.47, "binding_energy_eV": {"r²SCAN+rVV10": -2.83, "rev-vdW-DF2": -2.57, "optB88-vdW": -2.68, "spread": "0.26 eV (9%)"}, "vibrations": "calculated", "desorption": {"log10_prefactor_per_second_at_250_C": 18.3, "log10_rate_constant_per_second": {"r²SCAN+rVV10": [-14.1, -7.9, -3.7], "rev-vdW-DF2": [-10.9, -5.3, -1.5], "optB88-vdW": [-12.3, -6.4, -2.5], "spread": [3.2, 2.6, 2.2]}}}, "fastest_reaction_by_r²SCAN+rVV10_at_250_C": {"equation": "HfCl₄ → HfCl₃* + Cl*", "doubts": ["Some of these results are doubtful; see the notes after them."], "sort": "scission of its Hf–Cl bond", "lengths_at_its_top_Å": {"Hf–Cl, parting": 3.99}, "bader_charge_of_the_gas's_atoms_at_its_end_e": -0.38, "barrier_eV": {"r²SCAN+rVV10": 1.75, "rev-vdW-DF2": 1.62, "optB88-vdW": 1.6, "spread": "0.15 eV (9%)"}, "top_eV": {"r²SCAN+rVV10": -1.09, "rev-vdW-DF2": -0.94, "optB88-vdW": -1.09, "spread": "0.15 eV (14%)"}, "reaction_energy_eV": {"r²SCAN+rVV10": -1.21, "rev-vdW-DF2": -1.04, "optB88-vdW": -1.2, "spread": "0.17 eV (14%)"}, "vibrations": "calculated", "log10_prefactor_per_second_at_250_C": 13.7, "notes_on_the_results": {"doubts": ["By r²SCAN+rVV10 at 250 °C its product mostly falls back, so its rate rests on the assumed further step, and would be higher if that is quicker."]}}, "log10_rate_of_the_fastest_reaction_per_site_per_second": {"r²SCAN+rVV10": [-17.7, -14.1, -11.6], "rev-vdW-DF2": [-16.6, -13.1, -10.8], "optB88-vdW": [-16.1, -12.7, -10.5], "spread": [1.6, 1.4, 1.1]}}, "SiO₂": {"cell": "1.45 nm², 101 atoms before the gas, 1×1 k-points and 540 eV", "whole_molecule": {"held_by": "2 bonds between its Hf and the face's O and 2 hydrogen bonds between its Cl and the face's H", "shortest_distances_Å": {"its Hf to the face's O": 2.32, "its Cl to the face's H": 2.36}, "its_most_stretched_bond": "Hf–Cl, by 6%", "bader_charge_of_the_bound_molecule_e": -0.04, "binding_energy_eV": {"r²SCAN+rVV10": -1.32, "rev-vdW-DF2": -1.03, "optB88-vdW": -1.28, "HSE06-D3(BJ)": -1.36, "ωB97M-V": -1.44, "spread": "0.41 eV (31%)"}, "vibrations": "calculated", "desorption": {"log10_prefactor_per_second_at_250_C": 17.4, "log10_rate_constant_per_second": {"r²SCAN+rVV10": [3.0, 5.7, 7.6], "rev-vdW-DF2": [6.4, 8.5, 9.9], "optB88-vdW": [3.5, 6.2, 8.0], "HSE06-D3(BJ)": [2.5, 5.4, 7.3], "ωB97M-V": [1.6, 4.6, 6.7], "spread": [4.8, 3.9, 3.2]}}}, "fastest_reaction_by_r²SCAN+rVV10_at_250_C": {"equation": "O–H* + HfCl₄ → O–HfCl₃* + HCl", "sort": "exchange of its Cl with the face's O–H", "lengths_at_its_top_Å": {"O–H, parting": 1.39, "H–Cl, forming": 1.43, "Hf–O, forming": 2.1}, "barrier_eV": {"r²SCAN+rVV10": 0.59, "rev-vdW-DF2": 0.57, "optB88-vdW": 0.59, "HSE06-D3(BJ)": 0.63, "ωB97M-V": 0.72, "spread": "0.15 eV (25%)"}, "top_eV": {"r²SCAN+rVV10": -0.73, "rev-vdW-DF2": -0.47, "optB88-vdW": -0.69, "HSE06-D3(BJ)": -0.73, "ωB97M-V": -0.72, "spread": "0.26 eV (36%)"}, "reaction_energy_with_the_by_product_in_the_gas_eV": {"r²SCAN+rVV10": -0.56, "rev-vdW-DF2": -0.43, "optB88-vdW": -0.59, "HSE06-D3(BJ)": -0.66, "ωB97M-V": -0.67, "spread": "0.24 eV (43%)"}, "desorption_barrier_of_the_by_product_eV": {"r²SCAN+rVV10": 0.5, "rev-vdW-DF2": 0.4, "optB88-vdW": 0.49, "HSE06-D3(BJ)": 0.43, "ωB97M-V": 0.49, "spread": "0.10 eV (20%)"}, "vibrations": "calculated", "log10_prefactor_per_second_at_250_C": 12.5}, "log10_rate_of_the_fastest_reaction_per_site_per_second": {"r²SCAN+rVV10": [4.2, 4.1, 4.0], "rev-vdW-DF2": [4.1, 3.7, 3.1], "optB88-vdW": [4.2, 4.1, 4.0], "HSE06-D3(BJ)": [4.2, 4.1, 4.0], "ωB97M-V": [4.1, 4.1, 4.0], "spread": [0.1, 0.4, 0.9]}}}, "comparison": {"about": "These are calculated steps on ideal slabs, and no forecast of whether or where a film grows, even where the methods agree. A rule that we built on such steps called 22 of 50 published cases of selective deposition rightly (44%), where always saying “no selectivity” gets 25. What follows comes from the same states as the rates above. The precursor's uptake is how often an empty site gains it for at least a second. Where the bound molecule stays that long, every collision is assumed to count, less any that a calculated saddle before that state turns back. Otherwise it's the collisions times the chance of its likeliest reaction that leaves its central atom there. It has a range where a product can fall back or carry that atom off, or where the whole molecule, if it ignored its neighbours, would fill most sites but leaves within a second, as the further step that uses that state up takes a second or no time. Where r²SCAN+rVV10 has a by-product leave within that second, its calculated exit is the further step, and gives no range.", "log10_of_the_precursor's_uptake_on_TiC(100)_over_that_on_SiO₂": {"r²SCAN+rVV10": [0.0, 0.0, 0.0], "rev-vdW-DF2": [0.1, 0.4, 1.0], "optB88-vdW": [0.0, 0.0, 0.1], "spread": [0.1, 0.4, 1.0]}, "at_250_C": "By r²SCAN+rVV10, on TiC(100) the precursor binds by 2.8 eV and stays, and is assumed to be taken up at every collision, which is an upper limit, as any barrier on its way in is left out. On SiO₂ the precursor is taken up by reacting (O–H* + HfCl₄ → O–HfCl₃* + HCl), at about 10^4 s⁻¹. Its calculated uptake is within tenfold on the two by all 3 methods. It's over 1 s⁻¹ on both by all 3 methods."}, "run_times": {"about": "Measured hours of all the calculations that this pair draws on, most of which other records share. A card is a GPU.", "programs": ["dft", "dft", "PET-MAD-S 1.6.0", "simple-dftd3 1.7"], "r²SCAN+rVV10": {"core_hours": 142.27}, "rev-vdW-DF2": {"core_hours": 21.15}, "optB88-vdW": {"core_hours": 18.84}, "HSE06-D3(BJ)": {"core_hours": 0.09, "card_hours": 0.02}, "ωB97M-V": {"core_hours": 0.2, "card_hours": 0.05}, "searches, and other runs": {"core_hours": 54.26, "card_hours": 0.03}}}